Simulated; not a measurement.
{"formula": "TiNi6Ga", "space_group": "P4/mmm", "property": "relaxed structure and formation energy", "method": {"name": "r²SCAN", "program": "dft", "known_error": "On magnetic metals in our tests, it missed measured formation enthalpies by 0.08 eV per atom and volumes by 2% on average. Its competing phases and elements may have used any of our builds. Put on one zero, their energies agreed within 0.13 meV per atom in nine of ten, but about one magnetic run in fifty ended in another state."}, "notes": ["A learned potential took the relaxation's first steps, and DFT finished it. No distortion of lower symmetry was looked for, except any that an order of spins or orbitals brings, so the crystal may be unstable against one.", "The hull is built from a list of measured and predicted phases of these elements, in the same method. Most of those were relaxed by a learned potential and then loosely by DFT, which in a few left the potential's cell as it was.", "In our tests the cohesive energies of 22 transition metals missed by 0.4 eV per atom on average, and a compound carries its elements' errors in proportion.", "The states at the Fermi level are averaged over about 0.1 eV.", "A label such as Ni1 counts that element's sites, in the structure's order.", "The formation energy is relative to ω-Ti (lower in r²SCAN than its usual form), ferromagnetic fcc Ni and α-Ga.", "Our list of phases has no other structure of this formula, so none was compared.", "The relaxed crystal is itself among the listed phases, one from the Materials Project."], "caution": "Some of these results are doubtful; see the notes after them.", "values": {"formation_energy_eV_per_atom": -0.383, "energy_above_hull_meV_per_atom": 0, "cohesive_energy_eV_per_atom": 4.81, "band_gap_eV": 0.0, "states_at_fermi_level_per_eV_per_atom": 0.59, "unenhanced_sommerfeld_coefficient_mJ_per_K2_per_mol_of_atoms": 1.4, "density_g_per_cm3": 8.7, "volume_Å3_per_atom": 11.2, "magnetic_order": "ferromagnetic", "kind_of_order_is_decided_in_this_method": false, "net_moment_μB_per_formula_unit": 0.58, "dimensions_of_bonding": 3, "is_polar": false, "nearest_neighbours_Å": {"Ni–Ga": 2.5, "Ni–Ni": 2.5, "Ti–Ni": 2.52}, "neighbours": {"Ti": "12 Ni at 2.52 Å [cuboctahedron]", "Ni1": "8 Ni at 2.52 Å and 4 Ti at 2.52 Å [cuboctahedron]", "Ni2": "8 Ni at 2.50 Å and 4 Ga at 2.52 Å [cuboctahedron]", "Ni3": "8 Ni (2 at 2.50 and 6 at 2.52 Å), 2 Ga at 2.50 Å and 2 Ti at 2.52 Å [cuboctahedron]", "Ga": "12 Ni (8 at 2.50 and 4 at 2.52 Å) [cuboctahedron]"}, "shortest_distances_of_other_pairs_Å": {"Ti–Ga": 3.52, "Ti–Ti": 3.57, "Ga–Ga": 3.57}, "lowest_mixture_of_other_formulas": [{"formula": "Ti2Ni9Ga", "space_group": "P4/mmm", "share_of_atoms": 0.5, "formation_energy_eV_per_atom": -0.409, "structure_is_from": "Alexandria"}, {"formula": "TiNi9Ga2", "space_group": "P4/mmm", "share_of_atoms": 0.5, "formation_energy_eV_per_atom": -0.349, "structure_is_from": "Alexandria"}], "energy_above_that_mixture_meV_per_atom": -3}, "structure": {"cell": {"a": 3.568, "c": 7.042}, "sites": [["Ti", "1a", 0, 0, 0], ["Ni", "1c", 0.5, 0.5, 0], ["Ni", "1d", 0.5, 0.5, 0.5], ["Ni", "4i", 0, 0.5, 0.2521], ["Ga", "1b", 0, 0, 0.5]], "relaxed_in": "r²SCAN", "before_relaxation": {"source": "a calculated one from the Materials Project", "space_group": "P4/mmm", "cell": {"a": 3.565, "c": 7.046}, "sites": [["Ti", "1a", 0, 0, 0], ["Ni", "1c", 0.5, 0.5, 0], ["Ni", "1d", 0.5, 0.5, 0.5], ["Ni", "4i", 0, 0.5, 0.2519], ["Ga", "1b", 0, 0, 0.5]]}}, "notes_on_the_results": {"notes": ["The magnetic order is undecided, since the lowest states are too close to rank with confidence. DFT often gives a metal weak moments that the real one lacks, so this one's may not be real."]}, "run_times": {"relaxation_and_ground_state": ["r²SCAN single point, 9 runs: from 8 s (8 atoms, 100 k-points, spin-polarised) to 43 s (16 atoms, 256 k-points, spin-polarised, light settings) on 4 vCPUs (AMD EPYC), summing to 3.4 min.", "r²SCAN single point, 3 runs (spin-polarised, light settings): from 13 s (16 atoms, 256 k-points) to 25 s (32 atoms, 128 k-points) on 16 vCPUs (AMD EPYC), summing to 59 s.", "r²SCAN relaxation, 2 runs (8 atoms): 8 s (968 k-points, 4 steps) and 11 s (432 k-points, spin-polarised, 6 steps) on 16 vCPUs (AMD EPYC).", "r²SCAN single point with band energies (8 atoms, 968 k-points, bands at 234 k-points, spin-polarised): 15 s on 16 vCPUs (AMD EPYC).", "Together these used 38 vCPU-minutes."]}}